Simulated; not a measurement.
{"step": "SiICH3* → CH3* + SiI*", "face": "tetragonal MoSi₂(110)", "about": "Part of a network of reactions for the thermal atomic layer deposition of MoSi2 on itself. The slab was cut from the crystal at rev-vdW-DF2's lattice (a = 3.215, c = 7.867 Å), and is 6.8 Å thick, with its lowest 50% of atoms held and Mo and Si outermost. In rev-vdW-DF2 its surface energy is 8% above that of the lowest face that was tried, (112), at chemical potentials midway between those of the film's equilibria with its two neighbouring solids. In rev-vdW-DF2's tests of this slab with Cl, CO and an adatom, a finer k-mesh than the energies' moved an energy of adsorption by up to 0.005 eV (0.2%), a wider cell (where the site was the same) by 0.007 eV (0.3%), and more held layers by 0.04 eV (2.1%), where the percentages are of those energies' mean size. The film is taken to be this form of the crystal, though it may grow in another, or be amorphous.", "method": "Plane-wave PAW DFT in our DFT code. rev-vdW-DF2 made the structures and vibrations, from starts that learned potentials proposed, and r²SCAN+rVV10, optB88-vdW and RPBE are single points on those structures. optB88-vdW is close kin to rev-vdW-DF2, so their agreement shows little, and RPBE has no dispersion, so it binds large fragments too weakly. A star marks what is adsorbed. Each fragment is alone in its cell on a clean face, where a film that grows is crowded and rough. Energies are electronic, with no zero-point energy unless they say so. The slab is Mo28Si56, with its lowest 42 atoms held, in a cell of 1.25 nm² by 25 Å, with a dipole correction. Its k-mesh is 2×2 shifted for structures and 3×3 for energies, which are extrapolated from a Gaussian smearing of 0.2 eV. Each energy had a search for lower electronic states. rev-vdW-DF2's also tested for a magnet, and the other methods have spin only where it found one. Wavenumbers are with the slab held still, so by the reduced mass the stretch of a bond to one of its atoms is too low, by up to about half where that atom is much the lighter. Reactants and products are each at their lowest found, and apart, from runs that aren't among those timed here. Atoms count as bonded within 1.22 times the sum of their covalent radii plus 0.1 Å, and hollows of different stacking aren't told apart.", "search": "The learned potential PET-MAD began 36 scans and 80 guesses with the bonds half made, and refined the lowest, which it also tried at 24 other places. Another learned potential climbed from 32 copies of the lowest tops. DFT tried 1 of the lowest paths, and a lower one may exist. Moves between sites and conformers are taken to be faster than the step. One calculator jumped between all these structures, which is the likely cause of any warning on its trajectory's energy.", "known_errors": ["Against 15 barriers of small molecules on Ru, Rh, Ir and NiAl, derived from measurements (three are those of functionals that match molecular beams, one of them RPBE), the mean absolute error was 0.41 eV (46% of the mean size) in rev-vdW-DF2, 0.50 (55%) in r²SCAN+rVV10, 0.35 (39%) in optB88-vdW and 0.16 (18%) in RPBE. On average rev-vdW-DF2 put the 7 from the gas 0.56 eV (77%) too low, the 5 splittings on the surface 0.29 eV (31%) too low and the 3 recombinations 0.28 eV (22%) too high. In rev-vdW-DF2, 29 differences between them of over 0.2 eV (0.87 on average) were 58% off, and 86% had the right sign. So rev-vdW-DF2 missed our pass mark (0.2 eV and 25%, with differences under 50% off and 85% right in sign). RPBE met it. Trends between faces are barely tested. No measured case had a halogen, a precursor or a large ligand, or was on Mo or a silicide.", "A random 162 steps were searched again on PET-MAD alone, about three times as hard and from another seed. In rev-vdW-DF2 its top was over 0.1 eV lower (about 14% of a typical barrier) in 24, and that much higher in 11. Only 10 of the lower ones were converged saddles that lead to the products, and those were at most 0.5 eV lower.", "As a test of the program alone, VASP made r²SCAN+rVV10 single points on the same structures for 1099 steps of smaller fragments without spin. Its barriers differed from our DFT code's by a mean 0.004 eV (0.6% of their mean size), and by at most 0.03."], "outcome": "The top is a saddle that was converged on DFT's forces, with a negative curvature along its mode. DFT relaxations from its two sides gave the structures before and after it. Those could stop at 0.05 eV/Å, so either may be a shelf and no true minimum.", "top_above_the_reactants_eV": {"rev-vdW-DF2": 1.71, "r²SCAN+rVV10": 1.86, "optB88-vdW": 1.76, "RPBE": 1.92, "range": "0.21 eV, 12% of their mean size (0.15 eV without RPBE)"}, "reaction_energy_eV": {"rev-vdW-DF2": 0.33, "r²SCAN+rVV10": 0.34, "optB88-vdW": 0.35, "RPBE": 0.49, "range": "0.16 eV, 42% of their mean size (0.02 eV without RPBE)", "signs": "agree"}, "rates": {"about": "By transition-state theory, at kT/h over the highest in free energy of the top and the two sides, with no tunnelling, diffusion or count of equivalent paths. Where two fragments meet, a constant is per site, and is to be multiplied by both coverages. The adsorbate's atoms vibrate harmonically on a rigid slab, with imaginary modes and those under 50 cm⁻¹ raised to that, which understates the entropy of what is loosely bound.", "°C": [200, 300, 400], "forward": {"rev-vdW-DF2_zero_point_change_to_the_top_eV": -0.09, "rev-vdW-DF2_prefactor_over_the_top_at_300_°C_per_s": "3.3e+12", "log10_rate_constant_per_s": {"rev-vdW-DF2": [-4.9, -1.8, 0.4], "r²SCAN+rVV10": [-6.5, -3.1, -0.7], "optB88-vdW": [-5.4, -2.2, 0.0], "RPBE": [-7.1, -3.6, -1.2], "range": [2.2, 1.8, 1.6], "range_without_RPBE": [1.6, 1.3, 1.1]}}, "backward": {"rev-vdW-DF2_zero_point_change_to_the_top_eV": -0.06, "rev-vdW-DF2_prefactor_over_the_top_at_300_°C_per_s": "2.1e+13", "log10_rate_constant_per_s": {"rev-vdW-DF2": [-0.9, 1.7, 3.5], "r²SCAN+rVV10": [-2.4, 0.5, 2.4], "optB88-vdW": [-1.2, 1.4, 3.3], "RPBE": [-1.3, 1.3, 3.2], "range": [1.5, 1.2, 1.1], "range_without_RPBE": [1.5, 1.2, 1.1]}}}, "in_rev-vdW-DF2": {"apart": {"SiICH3*": "Si to 1 Mo and 1 Si; I to 1 Mo", "CH3*": "C to 1 Mo and 1 Si; H to 1 Mo", "SiI*": "Si to 2 Mo and 2 Si; I to 1 Mo"}, "along_the_path": {"before": {"eV_against_the_top_on_the_structures_mesh": -1.72, "parting_C1–Si5_Å": 1.9, "bonded": "Si to 1 Mo and 1 Si; I to 1 Mo"}, "top": {"eV_against_the_top_on_the_structures_mesh": 0.0, "parting_C1–Si5_Å": 2.65, "bonded": "C to 1 Mo; Si to 2 Mo and 2 Si; I to 1 Mo"}, "after": {"eV_against_the_top_on_the_structures_mesh": -1.35, "parting_C1–Si5_Å": 3.97, "bonded": "C to 1 Mo; Si to 2 Mo and 2 Si; I to 1 Mo"}}, "at_the_top": {"bonds_to_the_slab_Å": {"C1–Mo(s)": [2.63], "Si5–Si(s)": [2.31, 2.49], "Si5–Mo(s)": [2.78, 3.11], "I6–Mo(s)": [2.89]}, "own_bonds_Å": {"C1–H2": 1.09, "C1–H3": 1.1, "C1–H4": 1.08, "Si5–I6": 2.73}, "bader_charge_e": -0.36, "bader_charges_e": {"C1": -0.37, "H2": 0.05, "H3": 0.01, "H4": 0.05, "Si5": 0.24, "I6": -0.34}, "work_function_eV": {"clean": 4.45, "with_it": 4.54}, "d_band_centre_of_the_bonded_atoms_when_clean_eV": -0.11, "largest_move_of_a_slab_atom_Å": 0.25, "wavenumbers_cm-1": "572i 28 41 95 150 175 188 260 272 301 411 606 643 1216 1365 2839 3082 3193", "structure_Å": "C1 0.00 0.00 2.37; H2 -0.42 0.33 3.33; H3 0.29 0.82 1.70; H4 0.12 -1.07 2.23; Si5 2.58 -0.15 1.82; I6 2.69 -2.67 2.86; Mo(s) -0.98 0.32 -0.04; Si(s) 4.23 -0.68 0.03; Si(s) 1.49 -0.24 -0.21; Mo(s) 2.45 -2.64 -0.02; Mo(s) 3.27 1.79 -0.05"}}, "run_times": ["a search for a fragment's poses with the learned potential PET-MAD (90 atoms): 578 s on 16 vCPUs (AMD EPYC).", "a search for a step's saddles with the learned potential PET-MAD (90 atoms): 2,113 s on 16 vCPUs (Intel Xeon).", "rev-vdW-DF2 search for a saddle and its ends in our DFT code, with the learned potential PET-MAD choosing the steps, 2 runs (90 atoms): 607 to 2,372 s each on 16 vCPUs (AMD EPYC).", "rev-vdW-DF2 relaxation of a slab in our DFT code (84 atoms): 23 s on 16 vCPUs (AMD EPYC).", "rev-vdW-DF2 single point on a slab in our DFT code, with a search for lower electronic states, 3 runs (84 to 90 atoms): 23 to 313 s each on 16 vCPUs (AMD EPYC).", "r²SCAN+rVV10 single point on a slab in our DFT code, with a search for lower electronic states, 2 runs (84 to 90 atoms): 89 to 279 s each on 16 vCPUs (AMD EPYC, Intel Xeon).", "optB88-vdW single point on a slab in our DFT code, with a search for lower electronic states, 2 runs (84 to 90 atoms): 34 to 45 s each on 16 vCPUs (AMD EPYC).", "RPBE single point on a slab in our DFT code, with a search for lower electronic states, 2 runs (84 to 90 atoms): 37 to 45 s each on 16 vCPUs (AMD EPYC).", "searches for saddles and their ends with a learned potential, and not DFT (90 atoms): 32 s on one shared H100.", "rev-vdW-DF2 force constants of an adsorbate by finite differences in our DFT code (90 atoms): 519 s on 16 vCPUs (Intel Xeon)."]}